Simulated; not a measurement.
{"formula": "LaIrGa2", "space_group": "P2_1/m", "property": "optical response and colour of a metal", "method": {"name": "r²SCAN", "program": "dft", "known_error": "In our tests on 21 metals, its reflectance near 633 nm missed the measured one by 4 percentage points in the median, but by 19 to 28 in copper, TiN and AuAl₂, and in an earlier test by 38 in VN."}, "notes": ["The spectrum is that of independent particles, without local fields or spin–orbit coupling. The free electrons' damping isn't calculated, but taken as 0.1 eV. The transitions between bands are smeared by 0.1 eV, and their lifetimes, which would smooth peaks and dips, are left out.", "A reflectance is a flat surface's at normal incidence, and the colour is that of its mirror reflection in daylight. They and ε are means over polarisations. The film is free-standing and has that mean ε, and the sunlight is AM1.5G. The sphere is far smaller than the wavelength, and a value for a range is a mean over photon energy.", "r²SCAN misplaces the f levels of La, so the transitions from or to them are unreliable.", "The lowest plasmon is taken as the first energy at which ε₁ rises through zero with an ε₂ under 2, or under 5 if that zero is sharp. The strongest peak of energy loss can lie far higher. Over 8 eV ε₁ often grazes zero, so the plasmon can be many eV wide, and another zero could have counted. Its energy hasn't been tested against measurement."], "structure": {"cell": {"a": 4.265, "b": 7.115, "c": 5.647, "beta": 108.66}, "sites": [["La", "2e", 0.0603, 0.25, 0.1326], ["Ir", "2e", 0.8106, 0.25, 0.5803], ["Ga", "4f", 0.3569, 0.0567, 0.6852]], "relaxed_in": "r²SCAN", "starting_structure": "a calculated one from the Alexandria database"}, "values": {"unscreened_plasma_energy_of_free_electrons_eV": 3.42, "least_unscreened_plasma_energy_over_polarisations_eV": 2.99, "polarisation_of_plasmon_and_onset": "in the direction in which the crystal conducts best", "lowest_plasmon_eV": 14.08, "interband_onset_eV": null, "reflectance_percent": {"450 nm": 48, "550 nm": 55, "633 nm": 54, "650 nm": 54}, "permittivity_at_633_nm": {"ε1": 0.46, "ε2": 21}, "interband_ε2": {"0.5 eV": 67, "0.75 eV": 48, "1 eV": 31, "1.25 eV": 25, "1.5 eV": 26, "2 eV": 21, "3 eV": 14, "5 eV": 8.2}, "colour_CIELAB": {"L*": 79, "a*": -2, "b*": 6, "C*": 6}, "sunlight_absorbed_by_an_opaque_piece_percent": 43, "daylight_through_a_10_nm_film_percent": 24, "width_of_hyperbolic_range_eV": 0.0, "absorption_of_a_small_sphere_in_water_um2_per_um3": {"400 to 700 nm": 16, "700 to 1350 nm": 5.4}, "mean_interband_ε2_from_800_to_2500_nm": 37}, "ground_state": {"method": "r²SCAN", "program": "dft", "energy_above_hull_meV_per_atom": 44, "magnetic_order": "none"}, "notes_on_the_results": {"notes": ["The free electrons' plasma energy is 3.42 eV (3.9 at 9° from a, 3.3 along b and 3.0 nearly perpendicular to the ab plane). The plasmon is given for light polarised in the direction in which the crystal conducts best. That polarisation's ε₁ first rises through zero at 1.14 eV, but with an ε₂ of 23 that is too damped to count as a plasmon. The lowest zero that is sharp, or has little loss, is the plasmon at 14.08 eV.", "Up to 8 eV, the mean ε₂ of the transitions between bands has a local peak of 6.4 at 7.2 eV. For light polarised in the direction in which the crystal conducts best, the ε₂ of the transitions between bands is already over 1 at 0.3 eV, the lowest energy that is looked at, so no onset is given. A clear window, in which it stays under 1 just above the plasmon, is looked for only where the plasmon lies under 5 eV.", "At 633 nm, by axis, ε is −1.8 + 23i at 6° from a, −1.3 + 20i along b and 4.5 + 20i nearly perpendicular to the ab plane. Depending on the polarisation, the reflectance runs from 51 to 57%, a contrast of 6 points.", "The absorption of a small sphere of it in water has no strong, clear peak between 0.5 and 5 eV, but rises to 59 μm² per μm³ by 5 eV. The sphere's plasmon needs ε₁ near −3.5 and a small ε₂.", "From 2.53 eV to 5.14 eV, ε₁ is negative for one polarisation and positive for another, and that is the widest of several such stretches. But to count as hyperbolic it has to be larger in size than ε₂ in both, and no such range is 0.05 eV wide. Within that stretch it comes nearest at 2.72 eV, where ε is −3.0 + 12i along a and 3.0 + 11i along b."]}, "run_times": {"this_property": ["r²SCAN single point with independent-particle optics (8 atoms, 352 k-points, 137 bands, k·p interpolation between the k-points): 2.8 min on 4 vCPUs (AMD EPYC)."]}}